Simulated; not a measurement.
{"formula": "K2HgHCl5", "space_group": "Cmc2_1", "property": "orbital make-up of the electronic states", "method": {"name": "r²SCAN+rVV10, with Löwdin's projections of the states", "program": "our DFT code", "known_error": "In our tests on 61 crystals, our DFT code and VASP agreed within 0.05 eV on a centre and 1 point on a share nine times in ten, but another choice of orbitals often changes a share by 10 to 60% of itself, and typically moves a centre by 0.1 eV, or by 0.3 for an early metal's d and 0.7 for a metal's p."}, "notes": ["Our DFT code projects the states on free atoms' orbitals, made orthogonal by Löwdin's method, and our own script averages over energy, so counts and shares are approximate.", "A shell's centre is the mean energy of the middle 80% of its filled states, over all its element's atoms, and its marks are the means around their 10% and 90% points. Its count includes its share of the bonds, so a formally empty shell has one too.", "Energies are from the valence-band top, and states are counted down to −12 eV, or −17 for K 3p, Hg 5d and Cl 3p. A shell may have gaps between its marks, so its centre is a mean and needn't be a level. Weight in a distant band can pull a mark far out, and the centre too.", "The shares of the highest filled and the lowest empty state are means over any states that are degenerate with them. Those within 0.3 eV can differ, since a flatter band nearby can outweigh that state.", "These states are calculated without spin–orbit coupling, which would split Hg 5d.", "The remaining notes are on the crystal's structure and ground state.", "The gap of a halide in r²SCAN+rVV10 is typically 25 to 35% too narrow, by our tests."], "caution": "Some of these results are doubtful; see the notes after them.", "structure": {"cell": {"a": 4.296, "b": 16.373, "c": 12.777}, "sites": [["K", "4a", 0, 0.1274, 0], ["K", "4a", 0, 0.1305, 0.3393], ["Hg", "4a", 0, 0.1702, 0.6529], ["H", "4a", 0, 0.4281, 0.3523], ["Cl", "4a", 0, 0.0237, 0.6659], ["Cl", "4a", 0, 0.3146, 0.0088], ["Cl", "4a", 0, 0.3208, 0.6676], ["Cl", "4a", 0, 0.3205, 0.3175], ["Cl", "4a", 0, 0.4992, 0.4107]], "relaxed_in": "r²SCAN+rVV10", "starting_structure": "a calculated one from the Alexandria database"}, "values": {"filled_shells": {"K 3p": {"electrons_per_atom": 6.0, "centre_eV": -11.58, "lower_mark_eV": -11.7, "upper_mark_eV": -11.5}, "Hg 5d": {"electrons_per_atom": 9.9, "centre_eV": -5.01, "lower_mark_eV": -5.6, "upper_mark_eV": -3.4}, "H 1s": {"electrons_per_atom": 0.5, "centre_eV": -5.57, "lower_mark_eV": -5.6, "upper_mark_eV": -4.7}, "Cl 3p": {"electrons_per_atom": 5.6, "centre_eV": -1.47, "lower_mark_eV": -3.9, "upper_mark_eV": -0.4}}, "shares_within_0.3_eV_of_the_valence_band_top_percent": {"Cl 3p": 84, "Hg 5d": 13, "the rest": 3}, "shares_within_0.3_eV_of_the_conduction_band_bottom_percent": {"Cl 3p": 29, "Hg 5d": 2, "the rest": 69}, "shares_of_the_highest_filled_state_percent": {"Cl 3p": 84, "Hg 5d": 13, "the rest": 3}, "shares_of_the_lowest_empty_state_percent": {"Cl 3p": 25, "Hg 5d": 2, "the rest": 73}}, "ground_state": {"method": "r²SCAN+rVV10", "program": "our DFT code", "energy_above_hull_meV_per_atom": 22, "magnetic_order": "none"}, "notes_on_the_results": {"notes": ["The highest energy at which K 3p holds most of the states is −11.45 eV, and the next band begins 5.70 eV above that.", "The rest of the states lies in shells that aren't named, such as most elements' outer s, or in no orbital, as between the atoms. At the conduction-band bottom it is so large that the named shells are a poor description. Most metals' empty p shells aren't projected on, so their neighbours' counts and shares take in part of that weight."]}, "run_times": {"this_property": ["Our DFT code, r²SCAN+rVV10 single point with density of states (18 atoms, 108 k-points, 845-point k-mesh for the density of states): 2.3 min on 16 vCPUs (Intel Xeon)."]}}